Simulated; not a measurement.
{"formula": "Gd3Al4AmO12", "space_group": "Pm", "property": "effective masses", "method": {"name": "r²SCAN without spin–orbit coupling or phonons, as the bare bands' conductivity masses, averaged over each edge's carriers at 300 K", "program": "The DFT code and BoltzTraP2 26.3.1"}, "notes": ["A carrier's mass is the harmonic mean over directions.", "The distance to the next band is the least at one k-point, among the states within 0.1 eV of the edge.", "A density-of-states mass is that of one band with both spins which would hold as many carriers.", "The moments are held in their order, which a real crystal may have lost at 300 K. Another order, even of nearly the same energy, can halve or double a heavy mass.", "Values are capped at 50 mₑ. A heavier mass is only rough, and the interpolation's noise can make it far too light.", "The calculated cell is nearly 2 copies of a smaller one. That folds the bands, so the next band can be the same one, brought from another wavevector.", "In reality an actinide's 5f bands are much changed by spin–orbit coupling and by correlation, which are left out, so the figures for any edge that is made of them are only a rough guide.", "The remaining notes are on the crystal's structure and ground state.", "Nearly all the compounds of Am from which the hull is built are copies of like elements' compounds, so a missing competing phase is likelier than usual.", "A partly filled 5f shell has several states in r²SCAN, and a calculation can end in one that is up to 0.1 eV per atom above the lowest, with another gap and another ranking of the magnetic orders. In our tests against measurement, r²SCAN bound trivalent americium too weakly, by about 0.8 eV for each Am atom, and tetravalent by 0.4. So it can make americium divalent where it really isn't.", "The ground state's moments on americium are the spins alone, without the orbital moments that spin–orbit coupling brings. In trivalent americium, the usual kind, the orbital moment cancels the spin, so americium may really have no moment.", "r²SCAN puts the filled 5f levels of americium too high and the empty ones too low, so the real gap may be much wider than r²SCAN's, as it was by 1.5 to 2 eV in our tests of three dioxides.", "With spin–orbit coupling a gap in r²SCAN is usually too narrow, so it needn't be nearer the real one than the gap without.", "r²SCAN can choose the wrong magnetic order, or give one to a crystal that really has none."], "caution": "Some of these results are doubtful; see the notes after them.", "structure": {"cell": {"a": 5.26, "b": 7.477, "c": 5.302, "beta": 89.88}, "sites": [["Gd", "1a", 0, 0, 0], ["Gd", "1a", 0.486, 0, 0.4965], ["Gd", "1b", 0.4989, 0.5, 0.4244], ["Al", "2c", 0.4921, 0.2484, 0.9596], ["Al", "2c", 0.9911, 0.2489, 0.4615], ["Am", "1b", 0.9857, 0.5, 0.9336], ["O", "1a", 0.5625, 0, 0.9416], ["O", "1a", 0.9218, 0, 0.4499], ["O", "1b", 0.0609, 0.5, 0.4626], ["O", "1b", 0.4308, 0.5, 0.9785], ["O", "2c", 0.2062, 0.2141, 0.7458], ["O", "2c", 0.2754, 0.2103, 0.2443], ["O", "2c", 0.7036, 0.2866, 0.6716], ["O", "2c", 0.7747, 0.2805, 0.176]], "relaxed_in": "r²SCAN", "starting_structure": "a guess, made by putting other elements into another crystal's structure, with its cell estimated from like compounds, by learned potentials and a fit to DFT's volumes"}, "values": {"electron_mass_mₑ": 8.0, "electron_masses_by_direction_mₑ": {"at 13° from the normal to the bc plane": 4.1, "at 13° from c": 7.9, "along b": "over 50"}, "electron_density_of_states_mass_mₑ": 5.1, "effective_density_of_conduction_states_at_300_K_per_cm3": 2.9e+20, "distance_to_the_next_conduction_band_of_its_spin_eV": 1.98, "distance_to_the_conduction_bottom_of_the_other_spin_eV": 2.13, "hole_mass_mₑ": 18, "hole_masses_by_direction_mₑ": {"at 19° from [101]": 16, "along b": 17, "at 19° from [10−1]": 23}, "hole_density_of_states_mass_mₑ": 5.8, "effective_density_of_valence_states_at_300_K_per_cm3": 3.5e+20, "distance_to_the_next_valence_band_of_its_spin_eV": 0.03, "distance_to_the_valence_top_of_the_other_spin_eV": 2.05}, "ground_state": {"method": "r²SCAN", "program": "dft", "energy_above_hull_meV_per_atom": 5, "magnetic_order": "ferrimagnetic", "kind_of_order_is_decided_in_this_method": false}, "notes_on_the_results": {"notes": ["Electrons: 4.14 mₑ at 13° from the normal to the bc plane, 7.89 at 13° from c and 170 along b, with a harmonic mean of 8.02. Their density-of-states mass, that of one band with both spins which would hold as many carriers as all their valleys do, is 5.10 mₑ. At the edge's own wavevector, the next band of its spin lies 2.09 eV higher. Among the states within 0.1 eV of the edge, that vertical distance falls to about 1.98 eV. The other spin's edge lies about 2.13 eV higher.", "The gap of these bands, 0.62 eV, is well under HSE06's, 3.27, so their edges may be other states than the real ones, or have other shapes.", "The remaining notes are on the crystal's structure and ground state.", "The magnetic order is undecided, since the lowest states are too close to rank with confidence.", "The gap depends on the order: in r²SCAN and on the same k-points, another state, with opposed spins and no net moment, has a gap that is 0.05 eV wider."], "on_the_method": {"known_error": "We have no test on magnets or on bands as narrow as its electrons' and holes', whose masses depend strongly on the functional, and whose real carriers often hop as small polarons."}}, "run_times": {"this_property": ["r²SCAN single point with band energies, 4 runs (20 atoms, 192 k-points, spin-polarised): from 89 s (bands at 84 k-points) to 4.7 min (bands at 320 k-points) on 16 vCPUs, summing to 14 min.", "BoltzTraP2, band interpolation and Boltzmann transport (20 atoms, 4 bands, 255 irreducible k-points): 3 s on 4 vCPUs (AMD EPYC).", "Together these used 3.7 vCPU-hours."]}}